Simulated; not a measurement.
{"formula": "SrSc2S4", "space_group": "Cmcm", "property": "orbital make-up of the electronic states", "method": {"name": "r²SCAN, with Löwdin's projections of the states", "program": "our DFT code", "known_error": "In our tests on 61 crystals, our DFT code and VASP agreed within 0.05 eV on a centre and 1 point on a share nine times in ten, but another choice of orbitals often changes a share by 10 to 60% of itself, and typically moves a centre by 0.1 eV, or by 0.3 for an early metal's d and 0.7 for a metal's p."}, "notes": ["Our DFT code projects the states on free atoms' orbitals, made orthogonal by Löwdin's method, and our own script averages over energy, so counts and shares are approximate.", "A shell's centre is the mean energy of the middle 80% of its filled states, over all its element's atoms, and its marks are the means around their 10% and 90% points. Its count includes its share of the bonds, so a formally empty shell has one too.", "Energies are from the valence-band top, and states are counted down to −17 eV. A shell may have gaps between its marks, so its centre is a mean and needn't be a level. Weight in a distant band can pull a mark far out, and the centre too.", "The shares of the highest filled and the lowest empty state are means over any states that are degenerate with them. Those within 0.3 eV can differ, since a flatter band nearby can outweigh that state.", "The rest of the states lies in shells that aren't named, such as most elements' outer s, or in no orbital, as between the atoms. Most metals' empty p shells aren't projected on, so their neighbours' counts and shares take in part of that weight.", "The empty d shell of Sr is projected on for the shares, and not for the counts.", "The d shells of Sr and Sc are wide enough to take in part of the neighbours' states, so their weight in the filled states can be too high.", "The remaining notes are on the crystal's structure and ground state.", "The gap in r²SCAN is typically 20 to 30% too narrow, by our tests."], "values": {"filled_shells": {"Sc 3d": {"electrons_per_atom": 1.6, "centre_eV": null, "lower_mark_eV": null, "upper_mark_eV": -1.2}, "S 3p": {"electrons_per_atom": 5.0, "centre_eV": -2.15, "lower_mark_eV": -3.7, "upper_mark_eV": -0.8}}, "shares_within_0.3_eV_of_the_valence_band_top_percent": {"S 3p": 92, "Sc 3d": 5, "Sr 4d": 2, "the rest": 2}, "shares_within_0.3_eV_of_the_conduction_band_bottom_percent": {"Sc 3d": 78, "Sr 4d": 10, "S 3p": 6, "the rest": 6}, "shares_of_the_highest_filled_state_percent": {"S 3p": 96, "Sr 4d": 1, "Sc 3d": 1, "the rest": 2}, "shares_of_the_lowest_empty_state_percent": {"Sc 3d": 77, "Sr 4d": 14, "S 3p": 4, "the rest": 6}}, "structure": {"cell": {"a": 3.808, "b": 12.4, "c": 12.893}, "sites": [["Sr", "4c", 0, 0.1107, 0.25], ["Sc", "8f", 0, 0.3651, 0.0673], ["S", "4a", 0, 0, 0], ["S", "4c", 0, 0.4343, 0.25], ["S", "8f", 0, 0.2678, 0.61]], "relaxed_in": "r²SCAN", "starting_structure": "a calculated one from the Alexandria database"}, "ground_state": {"method": "r²SCAN", "program": "our DFT code", "energy_above_hull_meV_per_atom": 27, "magnetic_order": "none"}, "notes_on_the_results": {"notes": ["Part of Sc 3d lies far down, among the s bands, which pull its lower mark down to −9.1 eV, and can pull its centre too, which comes out at −2.77 eV, so neither is given as a value.", "The remaining notes are on the crystal's structure and ground state.", "The crystal lies 27 meV per atom above another structure of this formula, a measured one (COD 2106989) in space group Pnma."]}, "run_times": {"this_property": ["Our DFT code, r²SCAN single point with density of states, 2 runs (14 atoms, 147 k-points, 1,125-point k-mesh for the density of states): 29 to 34 s each on 16 vCPUs (AMD EPYC).", "Of these, the runs added for the analysis of the shells (methods run: r²SCAN) used 7.7 vCPU-minutes.", "Of these, the runs added for the analysis of the band edges (methods run: r²SCAN) used 9.1 vCPU-minutes.", "A calculation may also rest on runs that weren't added for it."]}}